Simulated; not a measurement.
{"subject": "Diffusion of V along the (11-22)[1-100] symmetric tilt boundary of Ru (hcp)", "series": ["Solutes and the host's own atoms diffusing along the (11-22)[1-100] symmetric tilt boundary of Ru (hcp), in which the moving element changes", "Diffusion of V along grain boundaries of Ru (hcp), in which the boundary changes", "Diffusion of V along the (11-22)[1-100] symmetric tilt boundary of metals, in which the host changes"], "method": "Plane-wave PAW r²SCAN, at a cutoff of 450 eV, with no spin–orbit coupling, zero-point energy, tunnelling or entropy. The periodic cell has 176 sites and one defect, 10.1 Å from its images. Its size is fixed, as are the atoms at its second boundary, 12.7 Å away. The perfect crystal's cell has 96 sites, and meshes that are about as dense. A learned potential proposed the defect's forms and the hops between them, some of several atoms at once, within about 4.5 Å of the boundary. An optimiser of ours then relaxed on r²SCAN's forces the forms that might be lowest, and the forms and saddles of the lowest routes, aiming at 0.03 eV/Å, on 4 k-points and with a Gaussian smearing of 0.25 eV. Hops in which atoms pass from site to site in a ring round the cell were left out. Each relaxed hop was traced from end to end, in steps that move no atom by more than about 1 Å, so a short one may have no points but its ends and its top. No frequencies were calculated. Each energy is a single point on 25 k-points, with a search for lower electronic states, extrapolated from a smearing of 0.15 eV. There the program solves a few k-points and interpolates to the rest, and the search's trials take a coarser mesh. The other methods are such single points on r²SCAN's deciding structures, on 25 k-points, scaled to their own volume of Ru: PBEsol (360 eV, lengths × 0.9954) and RPBE (360 eV, lengths × 1.0116). Lengths, charges and moments are r²SCAN's. A route is a chain of hops that carries V on without end, at least partly along the named direction, and its migration barrier is its highest point over that defect's lowest form. A guest and its vacancy or extra atom travel together, within about half the cell's width, so routes on which they part are left out. Each activation energy counts from the lowest state in its own cell, so where the boundary binds the mover it can have a higher one than the crystal and still carry more. An activation energy adds the cost of forming that defect from the lowest state of V in the same cell, with the host's atoms taken from or given to the perfect crystal.", "known_errors": "In random cases without a gap, a second search, twice as hard and on another potential, changed the easiest direction's value by 0.03 eV on average (2% of the mean value), and by over 0.1 eV in 4 of 32, and the other direction's by 0.02 eV on average (1% of the mean value), and by over 0.1 eV in 3 of 32. In tests, mostly of metals' grain boundaries, a new search in a cell of about twice the area changed the easiest direction's value by 0.15 eV on average (8% of the mean value), and by over 0.1 eV in 7 of 12, and the other direction's by 0.13 eV on average (6% of the mean value), and by over 0.1 eV in 3 of 11. One ordered boundary or interface at 0 K isn't a real one, which is more disordered and has many routes.", "lab_check": "This sort missed its lab check, of activation energies in metals. Differences between guests in one metal were off by 0.41 eV, or 148% of their measured size. Differences between metals' self-diffusion were off by 0.50 eV, or 54% of their measured size. Most guests' measurements are of the triple product, which includes segregation, and were compared with the route's top over the guest in the perfect crystal. The median of three of our higher-energy boundaries stood for a polycrystal. Each was taken in its easiest direction, though a real polycrystal needs the harder ones too.", "clean_boundary": {"method": "r²SCAN", "crystal": "hcp", "disorientation_deg": 64.8, "energy_J_m2": 0.768, "excess_volume_A": 0.13, "work_of_separation_J_m2": 6.07, "roomiest_hole_radius_A": 2.03, "roomiest_hole_radius_in_the_bulk_A": 1.89, "repeat_in_coincidence_cells": 1, "found_by": "A search of 2,347 trials on interatomic potentials, ranked by the learned PET-MAD, varied the grains' slide, the boundary's number of atoms and its repeat, at the crystal's composition. r²SCAN relaxed the lowest candidates, and this is the lowest of those that ended soundly, or the simplest that ties with it."}, "in_the_perfect_crystal": [{"defect": "V on a site", "searched": {"PET-MAD": {"starts": 5, "forms": 1}, "r²SCAN": {"forms": 1}}, "forms": [{"form": "A", "V": {"neighbours_A": {"Ru": [2.63, 2.63, 2.63, 2.63, 2.63, 2.63, 2.7, 2.7, 2.7, 2.7, 2.7, 2.71]}, "next_atom_beyond_those_A": 3.78, "Voronoi_volume_A3": 13.4, "from_the_nearest_Ru_site_A": 0.0, "Bader_charge_e": 1.17, "moment_muB": 0.0}, "over_the_lowest_form_eV": {"r²SCAN": 0.0}}], "lowest_form_over_the_lowest_state_of_V_here_eV": {"r²SCAN": 0.0, "PBEsol": 0.0, "RPBE": 0.0}}, {"defect": "V in place of Ru, with one Ru vacancy", "searched": {"PET-MAD": {"starts": 40, "forms": 13, "paths": 42}, "r²SCAN": {"forms": 11, "paths": 2, "further_tops_looked_at": 2}}, "forms": [{"form": "A", "V": {"neighbours_A": {"Ru": [2.61, 2.62, 2.63, 2.64, 2.65, 2.67, 2.68, 2.69, 2.7, 2.71, 2.72, 2.72]}, "next_atom_beyond_those_A": 3.75, "Voronoi_volume_A3": 13.4, "from_the_nearest_Ru_site_A": 0.04, "Bader_charge_e": 1.17, "moment_muB": 0.0}, "emptiest_Ru_site_before_it_was_emptied": {"neighbours_A": {"Ru": [2.64, 2.64, 2.64, 2.64, 2.64, 2.64, 2.7, 2.7, 2.7, 2.7, 2.7, 2.7]}, "next_atom_beyond_those_A": 3.78, "Voronoi_volume_A3": 13.5}, "nearest_atom_to_that_site_now_A": 2.61, "V_to_that_A": 5.02, "over_the_lowest_form_eV": {"r²SCAN": 0.0}}, {"form": "B", "V": {"neighbours_A": {"Ru": [2.63, 2.63, 2.63, 2.63, 2.63, 2.63, 2.7, 2.7, 2.71, 2.71, 2.71, 2.71]}, "next_atom_beyond_those_A": 3.77, "Voronoi_volume_A3": 13.4, "from_the_nearest_Ru_site_A": 0.01, "Bader_charge_e": 1.18, "moment_muB": 0.0}, "emptiest_Ru_site_before_it_was_emptied": {"neighbours_A": {"Ru": [2.64, 2.64, 2.64, 2.64, 2.64, 2.64, 2.7, 2.7, 2.7, 2.7, 2.7, 2.7]}, "next_atom_beyond_those_A": 3.78, "Voronoi_volume_A3": 13.5}, "nearest_atom_to_that_site_now_A": 2.61, "V_to_that_A": 5.41, "over_the_lowest_form_eV": {"r²SCAN": 0.06}}, {"form": "C", "V": {"neighbours_A": {"Ru": [2.6, 2.61, 2.63, 2.64, 2.65, 2.66, 2.66, 2.7, 2.71, 2.73, 2.74]}, "next_atom_beyond_those_A": 3.74, "Voronoi_volume_A3": 14.5, "from_the_nearest_Ru_site_A": 0.05, "Bader_charge_e": 1.15, "moment_muB": 0.0}, "emptiest_Ru_site_before_it_was_emptied": {"neighbours_A": {"Ru": [2.64, 2.64, 2.64, 2.64, 2.64, 2.64, 2.7, 2.7, 2.7, 2.7, 2.7, 2.7]}, "next_atom_beyond_those_A": 3.78, "Voronoi_volume_A3": 13.5}, "nearest_atom_to_that_site_now_A": 2.59, "V_to_that_A": 2.59, "over_the_lowest_form_eV": {"r²SCAN": 0.09}}, {"form": "D", "V": {"neighbours_A": {"Ru": [2.6, 2.6, 2.64, 2.64, 2.64, 2.64, 2.65, 2.7, 2.72, 2.76, 2.78]}, "next_atom_beyond_those_A": 3.72, "Voronoi_volume_A3": 14.5, "from_the_nearest_Ru_site_A": 0.07, "Bader_charge_e": 1.15, "moment_muB": 0.0}, "emptiest_Ru_site_before_it_was_emptied": {"neighbours_A": {"Ru": [2.64, 2.64, 2.64, 2.64, 2.64, 2.64, 2.7, 2.7, 2.7, 2.7, 2.7, 2.7]}, "next_atom_beyond_those_A": 3.78, "Voronoi_volume_A3": 13.5}, "nearest_atom_to_that_site_now_A": 2.6, "V_to_that_A": 2.65, "over_the_lowest_form_eV": {"r²SCAN": 0.17}}], "lowest_form_over_the_lowest_state_of_V_here_eV": {"r²SCAN": 2.81, "PBEsol": 3.03, "RPBE": 2.64}, "main_hops": [{"hop": 1, "between_forms": ["C", "C"], "atoms_that_move_A": [["V", 2.54]], "V_at_the_top": {"neighbours_A": {"Ru": [2.4, 2.4, 2.4, 2.4]}, "next_atom_beyond_those_A": 2.98, "Voronoi_volume_A3": 16.9, "Bader_charge_e": 1.16, "moment_muB": -0.0}, "top_over_its_two_ends_eV": {"r²SCAN": [1.11, 1.11]}, "top_over_the_lowest_form_eV": {"r²SCAN": 1.2}}, {"hop": 2, "between_forms": ["C", "D"], "atoms_that_move_A": [["Ru", 2.58]], "Ru_at_the_top": {"neighbours_A": {"V": [2.3], "Ru": [2.43, 2.49, 2.59, 2.83, 2.88]}, "next_atom_beyond_those_A": 3.08, "Voronoi_volume_A3": 17.1, "Bader_charge_e": -0.11, "moment_muB": -0.0}, "top_over_its_two_ends_eV": {"r²SCAN": [2.06, 1.99]}, "top_over_the_lowest_form_eV": {"r²SCAN": 2.15}}], "lowest_route_in_any_direction": {"hops_in_a_repeat": 6, "repeat_A": 4.26, "highest_hop": 2, "migration_barrier_eV": {"r²SCAN": 2.15, "PBEsol": 2.22, "RPBE": 2.0}}}, {"defect": "V as an interstitial, or on a site beside an interstitial Ru atom", "not_calculated": "The learned potential put this defect's forms, and any routes that it found, over 1 eV above another's."}], "at_the_boundary": [{"defect": "V on a site", "searched": {"PET-MAD": {"starts": 20, "forms": 4}, "r²SCAN": {"forms": 4}}, "forms": [{"form": "A", "V": {"height_A": 1.23, "neighbours_A": {"Ru": [2.44, 2.61, 2.62, 2.62, 2.66, 2.67, 2.67, 2.69, 2.69, 2.7, 2.78]}, "next_atom_beyond_those_A": 3.59, "Voronoi_volume_A3": 13.7, "from_the_nearest_Ru_site_A": 0.03, "Bader_charge_e": 1.15, "moment_muB": 0.0}, "over_the_lowest_form_eV": {"r²SCAN": 0.0}}, {"form": "B", "V": {"height_A": 0.0, "neighbours_A": {"Ru": [2.63, 2.67, 2.67, 2.67, 2.67, 2.69, 2.72, 2.72, 2.73, 2.73, 2.77, 2.77]}, "next_atom_beyond_those_A": 3.79, "Voronoi_volume_A3": 14.2, "from_the_nearest_Ru_site_A": 0.02, "Bader_charge_e": 1.17, "moment_muB": 0.0}, "over_the_lowest_form_eV": {"r²SCAN": 0.02}}, {"form": "C", "V": {"height_A": 3.51, "neighbours_A": {"Ru": [2.61, 2.62, 2.62, 2.63, 2.64, 2.65, 2.67, 2.68, 2.69, 2.7, 2.7, 2.73]}, "next_atom_beyond_those_A": 3.75, "Voronoi_volume_A3": 13.3, "from_the_nearest_Ru_site_A": 0.01, "Bader_charge_e": 1.17, "moment_muB": 0.0}, "over_the_lowest_form_eV": {"r²SCAN": 0.03}}], "lowest_form_over_the_lowest_state_of_V_here_eV": {"r²SCAN": 0.0, "PBEsol": 0.0, "RPBE": 0.0}}, {"defect": "V in place of Ru, with one Ru vacancy", "searched": {"PET-MAD": {"starts": 164, "forms": 134, "paths": 433}, "r²SCAN": {"forms": 23, "paths": 14, "further_tops_looked_at": 4}}, "forms": [{"form": "A", "V": {"height_A": 1.22, "neighbours_A": {"Ru": [2.43, 2.6, 2.63, 2.64, 2.65, 2.67, 2.68, 2.69, 2.7, 2.71, 2.79]}, "next_atom_beyond_those_A": 3.59, "Voronoi_volume_A3": 13.8, "from_the_nearest_Ru_site_A": 0.05, "Bader_charge_e": 1.17, "moment_muB": 0.0}, "emptiest_Ru_site_before_it_was_emptied": {"height_A": 1.25, "neighbours_A": {"Ru": [2.5, 2.61, 2.63, 2.65, 2.65, 2.67, 2.67, 2.67, 2.68, 2.75, 2.76]}, "next_atom_beyond_those_A": 3.64, "Voronoi_volume_A3": 13.8}, "nearest_atom_to_that_site_now_A": 2.36, "V_to_that_A": 5.04, "over_the_lowest_form_eV": {"r²SCAN": 0.0}}, {"form": "B", "V": {"height_A": 1.21, "neighbours_A": {"Ru": [2.42, 2.59, 2.6, 2.65, 2.67, 2.68, 2.72, 2.73, 2.74, 2.77]}, "next_atom_beyond_those_A": 3.45, "Voronoi_volume_A3": 15.1, "from_the_nearest_Ru_site_A": 0.09, "Bader_charge_e": 1.15, "moment_muB": 0.0}, "emptiest_Ru_site_before_it_was_emptied": {"height_A": 1.25, "neighbours_A": {"Ru": [2.5, 2.61, 2.63, 2.65, 2.65, 2.67, 2.67, 2.67, 2.68, 2.75, 2.76]}, "next_atom_beyond_those_A": 3.64, "Voronoi_volume_A3": 13.8}, "nearest_atom_to_that_site_now_A": 2.35, "V_to_that_A": 2.57, "over_the_lowest_form_eV": {"r²SCAN": 0.04}}, {"form": "C", "V": {"height_A": 1.25, "neighbours_A": {"Ru": [2.45, 2.58, 2.59, 2.61, 2.65, 2.67, 2.69, 2.69, 2.71, 2.84]}, "next_atom_beyond_those_A": 3.47, "Voronoi_volume_A3": 15.0, "from_the_nearest_Ru_site_A": 0.09, "Bader_charge_e": 1.16, "moment_muB": 0.0}, "emptiest_Ru_site_before_it_was_emptied": {"height_A": 1.25, "neighbours_A": {"Ru": [2.5, 2.61, 2.63, 2.65, 2.65, 2.67, 2.67, 2.67, 2.68, 2.75, 2.76]}, "next_atom_beyond_those_A": 3.64, "Voronoi_volume_A3": 13.8}, "nearest_atom_to_that_site_now_A": 2.35, "V_to_that_A": 2.57, "over_the_lowest_form_eV": {"r²SCAN": 0.08}}, {"form": "D", "V": {"height_A": 1.02, "neighbours_A": {"Ru": [2.54, 2.57, 2.58, 2.7, 2.72, 2.75, 2.75, 2.76, 2.79, 2.82]}, "next_atom_beyond_those_A": 3.34, "Voronoi_volume_A3": 16.1, "from_the_nearest_Ru_site_A": 0.25, "Bader_charge_e": 1.16, "moment_muB": 0.0}, "emptiest_Ru_site_before_it_was_emptied": {"height_A": 1.25, "neighbours_A": {"Ru": [2.5, 2.61, 2.63, 2.65, 2.65, 2.67, 2.67, 2.67, 2.68, 2.75, 2.76]}, "next_atom_beyond_those_A": 3.64, "Voronoi_volume_A3": 13.8}, "nearest_atom_to_that_site_now_A": 2.27, "V_to_that_A": 2.27, "over_the_lowest_form_eV": {"r²SCAN": 0.17}}, {"form": "E", "V": {"height_A": 1.25, "neighbours_A": {"Ru": [2.45, 2.59, 2.59, 2.62, 2.64, 2.64, 2.65, 2.68, 2.69, 2.73, 2.77]}, "next_atom_beyond_those_A": 3.62, "Voronoi_volume_A3": 13.5, "from_the_nearest_Ru_site_A": 0.02, "Bader_charge_e": 1.14, "moment_muB": 0.0}, "emptiest_Ru_site_before_it_was_emptied": {"height_A": 1.25, "neighbours_A": {"Ru": [2.5, 2.61, 2.63, 2.65, 2.65, 2.67, 2.67, 2.67, 2.68, 2.75, 2.76]}, "next_atom_beyond_those_A": 3.64, "Voronoi_volume_A3": 13.8}, "nearest_atom_to_that_site_now_A": 2.31, "V_to_that_A": 3.65, "over_the_lowest_form_eV": {"r²SCAN": 0.22}}, {"form": "F", "V": {"height_A": 0.01, "neighbours_A": {"Ru": [2.58, 2.6, 2.65, 2.67, 2.69, 2.69, 2.71, 2.72, 2.74, 2.76, 2.77]}, "next_atom_beyond_those_A": 3.71, "Voronoi_volume_A3": 14.8, "from_the_nearest_Ru_site_A": 0.05, "Bader_charge_e": 1.14, "moment_muB": 0.0}, "emptiest_Ru_site_before_it_was_emptied": {"height_A": 1.25, "neighbours_A": {"Ru": [2.5, 2.61, 2.63, 2.65, 2.65, 2.67, 2.67, 2.67, 2.68, 2.75, 2.76]}, "next_atom_beyond_those_A": 3.64, "Voronoi_volume_A3": 13.8}, "nearest_atom_to_that_site_now_A": 2.32, "V_to_that_A": 2.73, "over_the_lowest_form_eV": {"r²SCAN": 0.25}}, {"form": "G", "V": {"height_A": 0.07, "neighbours_A": {"Ru": [2.57, 2.67, 2.67, 2.69, 2.71, 2.74, 2.74, 2.74, 2.74, 2.76, 2.78]}, "next_atom_beyond_those_A": 3.69, "Voronoi_volume_A3": 15.3, "from_the_nearest_Ru_site_A": 0.12, "Bader_charge_e": 1.15, "moment_muB": 0.0}, "emptiest_Ru_site_before_it_was_emptied": {"height_A": 2.32, "neighbours_A": {"Ru": [2.61, 2.65, 2.65, 2.65, 2.66, 2.67, 2.68, 2.69, 2.71, 2.72, 2.73, 2.73]}, "next_atom_beyond_those_A": 3.73, "Voronoi_volume_A3": 13.6}, "nearest_atom_to_that_site_now_A": 2.56, "V_to_that_A": 2.63, "over_the_lowest_form_eV": {"r²SCAN": 0.59}}, {"form": "H", "V": {"height_A": 2.33, "neighbours_A": {"Ru": [2.61, 2.61, 2.63, 2.63, 2.65, 2.65, 2.68, 2.7, 2.7, 2.71, 2.72]}, "next_atom_beyond_those_A": 3.72, "Voronoi_volume_A3": 14.4, "from_the_nearest_Ru_site_A": 0.01, "Bader_charge_e": 1.14, "moment_muB": 0.0}, "emptiest_Ru_site_before_it_was_emptied": {"height_A": 0.0, "neighbours_A": {"Ru": [2.65, 2.65, 2.67, 2.67, 2.69, 2.69, 2.73, 2.73, 2.75, 2.75, 2.76, 2.76]}, "next_atom_beyond_those_A": 3.81, "Voronoi_volume_A3": 14.2}, "nearest_atom_to_that_site_now_A": 2.59, "V_to_that_A": 2.7, "over_the_lowest_form_eV": {"r²SCAN": 0.61}}, {"form": "I", "V": {"height_A": 0.01, "neighbours_A": {"Ru": [2.62, 2.64, 2.64, 2.66, 2.66, 2.67, 2.73, 2.73, 2.74, 2.75, 2.77]}, "next_atom_beyond_those_A": 3.79, "Voronoi_volume_A3": 14.9, "from_the_nearest_Ru_site_A": 0.01, "Bader_charge_e": 1.15, "moment_muB": 0.0}, "emptiest_Ru_site_before_it_was_emptied": {"height_A": 2.32, "neighbours_A": {"Ru": [2.61, 2.65, 2.65, 2.65, 2.66, 2.67, 2.68, 2.69, 2.71, 2.72, 2.73, 2.73]}, "next_atom_beyond_those_A": 3.73, "Voronoi_volume_A3": 13.6}, "nearest_atom_to_that_site_now_A": 2.55, "V_to_that_A": 2.69, "over_the_lowest_form_eV": {"r²SCAN": 0.71}}], "lowest_form_over_the_lowest_state_of_V_here_eV": {"r²SCAN": 2.19, "PBEsol": 2.39, "RPBE": 2.06}, "main_hops": [{"hop": 1, "between_forms": ["B", "C"], "atoms_that_move_A": [["V", 2.49]], "V_at_the_top": {"height_A": 1.05, "neighbours_A": {"Ru": [2.4, 2.44, 2.49, 2.54, 2.55]}, "next_atom_beyond_those_A": 2.83, "Voronoi_volume_A3": 16.5, "Bader_charge_e": 1.17, "moment_muB": -0.0}, "top_over_its_two_ends_eV": {"r²SCAN": [0.58, 0.54]}, "top_over_the_lowest_form_eV": {"r²SCAN": 0.63}}, {"hop": 2, "between_forms": ["one that isn't listed", "D"], "atoms_that_move_A": [["Ru", 2.5]], "Ru_at_the_top": {"height_A": 1.01, "neighbours_A": {"Ru": [2.44, 2.49, 2.53, 2.57, 2.66, 2.9, 3.07], "V": [2.6]}, "next_atom_beyond_those_A": 3.18, "Voronoi_volume_A3": 16.5, "Bader_charge_e": -0.06, "moment_muB": -0.0}, "top_over_the_lowest_form_eV": {"r²SCAN": 1.3}}, {"hop": 3, "between_forms": ["E", "D"], "atoms_that_move_A": [["Ru", 2.52]], "Ru_at_the_top": {"height_A": 1.01, "neighbours_A": {"Ru": [2.44, 2.45, 2.51, 2.57, 2.72, 2.84], "V": [2.58]}, "next_atom_beyond_those_A": 3.07, "Voronoi_volume_A3": 16.5, "Bader_charge_e": -0.05, "moment_muB": -0.0}, "top_over_its_two_ends_eV": {"r²SCAN": [1.11, 1.16]}, "top_over_the_lowest_form_eV": {"r²SCAN": 1.33}}, {"hop": 4, "between_forms": ["H", "I"], "atoms_that_move_A": [["V", 2.7]], "V_at_the_top": {"height_A": 1.14, "neighbours_A": {"Ru": [2.4, 2.4, 2.41, 2.43]}, "next_atom_beyond_those_A": 2.98, "Voronoi_volume_A3": 17.4, "Bader_charge_e": 1.14, "moment_muB": 0.0}, "top_over_its_two_ends_eV": {"r²SCAN": [1.27, 1.17]}, "top_over_the_lowest_form_eV": {"r²SCAN": 1.88}}, {"hop": 5, "between_forms": ["H", "one that isn't listed"], "atoms_that_move_A": [["Ru", 2.54]], "Ru_at_the_top": {"height_A": 0.1, "neighbours_A": {"V": [2.4], "Ru": [2.56, 2.64, 2.69, 2.7, 2.71, 2.75, 2.76]}, "next_atom_beyond_those_A": 3.44, "Voronoi_volume_A3": 17.5, "Bader_charge_e": -0.11, "moment_muB": -0.42}, "top_over_the_lowest_form_eV": {"r²SCAN": 1.89}}, {"hop": 6, "between_forms": ["G", "F"], "atoms_that_move_A": [["Ru", 2.68]], "Ru_at_the_top": {"height_A": 1.54, "neighbours_A": {"V": [2.28], "Ru": [2.46, 2.52, 2.72, 2.75, 2.77, 2.8, 2.94]}, "next_atom_beyond_those_A": 3.17, "Voronoi_volume_A3": 16.7, "Bader_charge_e": -0.13, "moment_muB": -0.0}, "top_over_its_two_ends_eV": {"r²SCAN": [1.35, 1.69]}, "top_over_the_lowest_form_eV": {"r²SCAN": 1.94}}, {"hop": 7, "between_forms": ["I", "one that isn't listed"], "atoms_that_move_A": [["Ru", 2.61]], "Ru_at_the_top": {"height_A": 1.72, "neighbours_A": {"V": [2.34], "Ru": [2.46, 2.51, 2.54, 2.74, 2.75, 3.0]}, "next_atom_beyond_those_A": 3.02, "Voronoi_volume_A3": 16.6, "Bader_charge_e": -0.13, "moment_muB": -0.0}, "top_over_the_lowest_form_eV": {"r²SCAN": 1.95}}], "lowest_route_along_[1-100]": {"hops_in_a_repeat": 11, "repeat_A": {"[1-100]": 4.68, "[11-2-3]": 0.0}, "highest_hop": 7, "migration_barrier_eV": {"r²SCAN": 1.95, "PBEsol": 2.01, "RPBE": 1.81}}, "lowest_route_along_[11-2-3]": {"hops_in_a_repeat": 10, "repeat_A": {"[1-100]": 0.0, "[11-2-3]": 5.05}, "highest_hop": 3, "migration_barrier_eV": {"r²SCAN": 1.33, "PBEsol": 1.34, "RPBE": 1.21}}}, {"defect": "V as an interstitial, or on a site beside an interstitial Ru atom", "not_calculated": "The learned potential put this defect's forms, and any routes that it found, over 1 eV above another's."}], "result": {"in the perfect crystal": {"carried_in_r²SCAN_by": "V in place of Ru, with one Ru vacancy", "activation_energy_eV": {"r²SCAN": 4.96, "PBEsol": 5.25, "RPBE": 4.64}}, "along [1-100]": {"carried_in_r²SCAN_by": "V in place of Ru, with one Ru vacancy", "activation_energy_eV": {"r²SCAN": 4.14, "PBEsol": 4.4, "RPBE": 3.86}}, "along [11-2-3]": {"carried_in_r²SCAN_by": "V in place of Ru, with one Ru vacancy", "activation_energy_eV": {"r²SCAN": 3.51, "PBEsol": 3.72, "RPBE": 3.26}}, "segregation_energy_eV_negative_if_bound": {"r²SCAN": -0.11, "PBEsol": -0.11, "RPBE": -0.09}, "easiest_top_over_the_lowest_state_in_the_perfect_crystal_eV": {"r²SCAN": 3.41, "PBEsol": 3.62, "RPBE": 3.17}, "easiest_direction_less_the_perfect_crystal_eV": {"r²SCAN": -1.44, "PBEsol": -1.53, "RPBE": -1.38}, "agreement": "The methods agree on the sign. In r²SCAN, PBEsol and RPBE the activation energy is lower along the boundary. They span 0.15 eV, or 10% of the largest.", "with_the_segregation_energy_counted": {"about": "That difference plus the segregation energy is the change in the activation energy of the flux of V, while it's dilute and in equilibrium with the perfect crystal. A strongly bound one soon fills its sites, and then gains less.", "easiest_direction_less_the_perfect_crystal_eV": {"r²SCAN": -1.55, "PBEsol": -1.63, "RPBE": -1.47}, "agreement": "The methods agree on the sign. In r²SCAN, PBEsol and RPBE that flux has a lower activation energy along the boundary. They span 0.16 eV, or 10% of the largest."}, "log10_rates": {"about": "The common logarithm of (kT/h) exp(−E/kT), per second, with that activation energy as E. The prefactor is assumed, and entropies and correlation are left out, so it may be off by a few powers of ten.", "at_100_C": {"easiest direction": {"r²SCAN": -34.5, "PBEsol": -37.4, "RPBE": -31.1, "spread": 6.3}, "perfect crystal": {"r²SCAN": -54.1, "PBEsol": -58.0, "RPBE": -49.8, "spread": 8.2}}, "at_400_C": {"easiest direction": {"r²SCAN": -13.1, "PBEsol": -14.7, "RPBE": -11.3, "spread": 3.4}, "perfect crystal": {"r²SCAN": -24.0, "PBEsol": -26.2, "RPBE": -21.6, "spread": 4.6}}}}, "structures": {"of": "V in place of Ru, with one Ru vacancy, at the boundary, relaxed in r²SCAN", "cell_A": [[9.3673, 5.0477, 0.0], [0.0, 10.0955, 0.0], [0.0, 0.0, 25.3809]], "boundary_at_z_A": 12.69, "symbols": "Ru Ru Ru Ru Ru Ru Ru Ru Ru Ru Ru Ru Ru Ru Ru Ru Ru Ru Ru Ru Ru Ru Ru Ru Ru Ru Ru Ru Ru Ru Ru Ru Ru Ru Ru Ru Ru Ru Ru Ru Ru Ru Ru Ru Ru Ru Ru Ru Ru Ru Ru Ru Ru Ru Ru Ru Ru Ru Ru Ru Ru Ru Ru Ru Ru Ru Ru Ru Ru Ru Ru Ru Ru Ru Ru Ru Ru Ru Ru Ru Ru Ru Ru Ru Ru Ru Ru Ru Ru Ru Ru Ru Ru Ru Ru Ru Ru Ru Ru Ru Ru Ru Ru Ru Ru Ru Ru Ru Ru Ru Ru Ru Ru Ru Ru Ru Ru Ru Ru Ru Ru Ru Ru Ru Ru Ru Ru Ru Ru Ru Ru Ru Ru Ru Ru Ru Ru Ru Ru Ru Ru Ru Ru Ru Ru Ru Ru Ru Ru Ru Ru Ru Ru Ru Ru Ru Ru Ru Ru Ru Ru Ru Ru Ru Ru Ru Ru Ru Ru Ru Ru Ru Ru Ru V", "lowest_form_A": [[0.76, 2.33, 0.0], [1.58, 4.86, 0.0], [3.11, 3.06, 1.25], [3.92, 0.54, 1.25], [3.11, 3.06, 24.13], [3.92, 0.54, 24.13], [0.76, 7.38, 0.0], [1.58, 9.9, 0.0], [3.11, 8.11, 1.25], [3.92, 5.59, 1.25], [3.11, 8.11, 24.13], [3.92, 5.59, 24.13], [5.45, 7.38, 0.0], [6.26, 9.9, 0.0], [7.79, 8.11, 1.25], [8.6, 5.59, 1.25], [7.79, 8.11, 24.13], [8.6, 5.59, 24.13], [5.45, 12.43, 0.0], [6.26, 14.95, 0.0], [7.79, 13.16, 1.25], [8.6, 10.64, 1.25], [7.79, 13.16, 24.13], [8.6, 10.64, 24.13], [1.58, 1.25, 2.33], [0.76, 3.77, 2.33], [3.91, 1.97, 3.51], [3.12, 4.49, 3.51], [1.56, 2.69, 4.63], [0.78, 0.17, 4.63], [3.9, 3.43, 5.79], [3.12, 0.9, 5.8], [0.78, 1.62, 6.92], [1.57, 4.15, 6.94], [3.13, 2.35, 8.08], [3.91, 4.88, 8.07], [0.79, 3.07, 9.23], [1.58, 0.55, 9.2], [3.9, 1.26, 10.36], [3.1, 3.79, 10.38], [0.81, 4.59, 11.47], [3.92, 2.73, 12.7], [3.11, 0.19, 12.67], [1.58, 2.0, 13.9], [0.76, 4.51, 13.93], [3.11, 3.79, 15.01], [3.92, 1.26, 15.0], [0.77, 3.08, 16.19], [1.57, 0.55, 16.18], [3.12, 2.36, 17.3], [3.9, 4.88, 17.3], [0.78, 1.62, 18.46], [1.56, 4.15, 18.46], [3.9, 3.43, 19.59], [3.12, 0.9, 19.59], [1.56, 2.69, 20.75], [0.78, 0.17, 20.75], [3.91, 1.97, 21.87], [3.12, 4.5, 21.87], [0.76, 3.77, 23.05], [1.58, 1.25, 23.05], [1.58, 6.3, 2.32], [0.76, 8.82, 2.33], [3.91, 7.02, 3.51], [3.12, 9.54, 3.51], [1.56, 7.74, 4.63], [0.79, 5.22, 4.63], [3.91, 8.47, 5.79], [3.12, 5.95, 5.79], [0.78, 6.66, 6.91], [1.56, 9.18, 6.93], [3.12, 7.39, 8.08], [3.9, 9.92, 8.08], [0.81, 8.12, 9.24], [1.58, 5.6, 9.2], [3.91, 6.33, 10.36], [3.08, 8.84, 10.38], [0.81, 9.53, 11.42], [3.92, 7.75, 12.69], [3.09, 5.26, 12.66], [1.54, 7.03, 13.8], [0.77, 9.57, 13.92], [3.09, 8.82, 14.98], [3.92, 6.32, 15.01], [0.78, 8.12, 16.14], [1.57, 5.61, 16.15], [3.12, 7.4, 17.3], [3.9, 9.93, 17.3], [0.78, 6.66, 18.45], [1.56, 9.19, 18.45], [3.9, 8.48, 19.59], [3.12, 5.96, 19.59], [1.56, 7.74, 20.75], [0.78, 5.22, 20.75], [3.91, 7.02, 21.87], [3.12, 9.54, 21.87], [0.76, 8.82, 23.05], [1.58, 6.3, 23.05], [6.26, 6.3, 2.33], [5.45, 8.82, 2.33], [8.59, 7.02, 3.51], [7.8, 9.54, 3.51], [6.25, 7.74, 4.63], [5.47, 5.22, 4.63], [8.59, 8.48, 5.79], [7.81, 5.95, 5.8], [5.47, 6.67, 6.91], [6.25, 9.18, 6.91], [7.81, 7.38, 8.08], [8.59, 9.93, 8.07], [5.48, 8.13, 9.2], [6.23, 5.6, 9.21], [8.61, 6.3, 10.39], [7.81, 8.83, 10.37], [6.27, 7.04, 11.45], [5.46, 9.56, 11.45], [8.62, 7.77, 12.67], [7.79, 5.25, 12.7], [6.25, 7.03, 13.94], [5.46, 9.55, 13.93], [7.78, 8.85, 15.02], [8.6, 6.32, 15.0], [5.45, 8.12, 16.19], [6.24, 5.6, 16.19], [7.8, 7.4, 17.31], [8.59, 9.93, 17.3], [5.46, 6.67, 18.47], [6.25, 9.19, 18.47], [8.59, 8.48, 19.59], [7.81, 5.95, 19.59], [6.24, 7.74, 20.75], [5.46, 5.22, 20.75], [8.59, 7.02, 21.87], [7.8, 9.54, 21.87], [5.45, 8.82, 23.05], [6.26, 6.3, 23.05], [6.26, 11.34, 2.33], [5.45, 13.87, 2.33], [8.59, 12.07, 3.51], [7.8, 14.59, 3.51], [6.24, 12.79, 4.63], [5.46, 10.26, 4.63], [8.59, 13.52, 5.79], [7.8, 11.0, 5.79], [5.47, 11.71, 6.92], [6.25, 14.23, 6.92], [7.81, 12.44, 8.07], [8.6, 14.96, 8.08], [5.46, 13.17, 9.2], [6.28, 10.65, 9.21], [8.6, 11.36, 10.36], [7.8, 13.88, 10.37], [6.25, 12.09, 11.45], [5.46, 14.6, 11.45], [8.6, 12.8, 12.71], [7.79, 10.29, 12.68], [6.26, 12.08, 13.93], [5.45, 14.6, 13.93], [7.78, 13.9, 15.01], [8.59, 11.37, 15.01], [5.45, 13.17, 16.19], [6.25, 10.64, 16.19], [7.81, 12.45, 17.31], [8.59, 14.96, 17.29], [5.46, 11.71, 18.46], [6.24, 14.24, 18.46], [8.59, 13.52, 19.59], [7.81, 11.0, 19.59], [6.24, 12.79, 20.75], [5.46, 10.26, 20.75], [8.59, 12.07, 21.87], [7.8, 14.59, 21.87], [5.44, 13.87, 23.05], [6.26, 11.35, 23.05], [1.54, 1.98, 11.47]], "top_of_the_easiest_route_A": [[0.76, 2.33, 0.0], [1.58, 4.86, 0.0], [3.11, 3.06, 1.25], [3.92, 0.54, 1.25], [3.11, 3.06, 24.13], [3.92, 0.54, 24.13], [0.76, 7.38, 0.0], [1.58, 9.9, 0.0], [3.11, 8.11, 1.25], [3.92, 5.59, 1.25], [3.11, 8.11, 24.13], [3.92, 5.59, 24.13], [5.45, 7.38, 0.0], [6.26, 9.9, 0.0], [7.79, 8.11, 1.25], [8.6, 5.59, 1.25], [7.79, 8.11, 24.13], [8.6, 5.59, 24.13], [5.45, 12.43, 0.0], [6.26, 14.95, 0.0], [7.79, 13.16, 1.25], [8.6, 10.64, 1.25], [7.79, 13.16, 24.13], [8.6, 10.64, 24.13], [1.58, 1.25, 2.33], [0.76, 3.77, 2.33], [3.91, 1.97, 3.51], [3.13, 4.49, 3.51], [1.57, 2.68, 4.63], [0.79, 0.16, 4.63], [3.92, 3.42, 5.79], [3.14, 0.9, 5.79], [0.8, 1.61, 6.92], [1.58, 4.13, 6.92], [3.13, 2.33, 8.08], [3.92, 4.86, 8.07], [0.82, 3.04, 9.24], [1.59, 0.53, 9.23], [3.93, 1.26, 10.36], [3.12, 3.78, 10.39], [0.78, 4.49, 11.44], [3.97, 2.71, 12.68], [3.22, 0.21, 12.65], [0.96, 0.56, 13.7], [0.79, 4.5, 13.95], [3.07, 3.81, 14.99], [3.87, 1.29, 15.0], [0.79, 3.09, 16.14], [1.55, 0.57, 16.19], [3.1, 2.35, 17.29], [3.88, 4.88, 17.3], [0.76, 1.64, 18.47], [1.54, 4.15, 18.45], [3.89, 3.44, 19.58], [3.11, 0.92, 19.59], [1.55, 2.7, 20.75], [0.77, 0.18, 20.75], [3.9, 1.98, 21.87], [3.11, 4.5, 21.87], [0.76, 3.78, 23.05], [1.58, 1.26, 23.05], [1.58, 6.29, 2.32], [0.77, 8.82, 2.33], [3.91, 7.01, 3.51], [3.13, 9.54, 3.51], [1.57, 7.73, 4.63], [0.79, 5.21, 4.63], [3.92, 8.46, 5.79], [3.13, 5.94, 5.79], [0.8, 6.65, 6.92], [1.58, 9.18, 6.92], [3.15, 7.39, 8.08], [3.92, 9.91, 8.07], [0.79, 8.1, 9.18], [1.59, 5.56, 9.2], [3.94, 6.31, 10.37], [3.14, 8.82, 10.35], [1.6, 7.02, 11.42], [0.83, 9.52, 11.52], [3.93, 7.75, 12.68], [3.11, 5.24, 12.71], [1.51, 7.08, 13.89], [3.08, 8.85, 14.99], [3.9, 6.32, 15.01], [0.76, 8.14, 16.19], [1.56, 5.61, 16.17], [3.11, 7.42, 17.3], [3.88, 9.94, 17.31], [0.77, 6.69, 18.43], [1.55, 9.21, 18.46], [3.89, 8.49, 19.59], [3.11, 5.95, 19.58], [1.55, 7.75, 20.75], [0.77, 5.23, 20.75], [3.9, 7.03, 21.87], [3.11, 9.55, 21.87], [0.76, 8.82, 23.05], [1.58, 6.3, 23.05], [6.27, 6.29, 2.33], [5.45, 8.82, 2.33], [8.6, 7.01, 3.51], [7.81, 9.54, 3.51], [6.26, 7.73, 4.63], [5.48, 5.21, 4.63], [8.6, 8.46, 5.79], [7.82, 5.94, 5.79], [5.48, 6.65, 6.91], [6.26, 9.17, 6.91], [7.83, 7.39, 8.08], [8.61, 9.91, 8.08], [5.49, 8.1, 9.19], [6.28, 5.58, 9.19], [8.64, 6.3, 10.39], [7.83, 8.81, 10.39], [6.28, 7.01, 11.46], [5.49, 9.53, 11.43], [8.67, 7.7, 12.72], [7.82, 5.22, 12.72], [6.24, 7.05, 13.94], [5.45, 9.56, 13.93], [7.78, 8.87, 15.02], [8.5, 6.4, 15.12], [5.42, 8.14, 16.18], [6.24, 5.62, 16.19], [7.78, 7.42, 17.35], [8.58, 9.93, 17.31], [5.45, 6.68, 18.47], [6.22, 9.2, 18.46], [8.58, 8.49, 19.6], [7.79, 5.96, 19.6], [6.23, 7.75, 20.76], [5.45, 5.22, 20.75], [8.59, 7.03, 21.88], [7.8, 9.55, 21.87], [5.44, 8.82, 23.05], [6.26, 6.3, 23.05], [6.27, 11.34, 2.33], [5.45, 13.86, 2.33], [8.6, 12.06, 3.51], [7.81, 14.59, 3.51], [6.26, 12.78, 4.63], [5.48, 10.26, 4.63], [8.6, 13.52, 5.79], [7.82, 10.99, 5.79], [5.48, 11.7, 6.91], [6.26, 14.22, 6.91], [7.83, 12.43, 8.08], [8.61, 14.96, 8.08], [5.48, 13.16, 9.19], [6.28, 10.63, 9.19], [8.62, 11.35, 10.36], [7.82, 13.88, 10.37], [6.28, 12.07, 11.44], [5.47, 14.59, 11.44], [8.6, 12.8, 12.71], [7.8, 10.28, 12.68], [6.28, 12.09, 13.93], [5.47, 14.62, 13.94], [7.8, 13.91, 15.03], [8.61, 11.37, 15.0], [5.47, 13.18, 16.17], [6.2, 10.66, 16.17], [7.79, 12.44, 17.3], [8.57, 14.97, 17.31], [5.45, 11.73, 18.46], [6.23, 14.25, 18.47], [8.58, 13.54, 19.6], [7.8, 11.01, 19.59], [6.24, 12.79, 20.75], [5.46, 10.27, 20.75], [8.59, 12.07, 21.87], [7.8, 14.6, 21.87], [5.44, 13.87, 23.05], [6.26, 11.35, 23.06], [1.59, 1.99, 11.65]]}, "run_times": ["search for forms and paths on the learned potential PET-MAD, 14 runs (95 to 176 atoms): 2 to 2,240 s each on 8 vCPUs (AMD EPYC, Intel Xeon).", "search for forms and paths on the learned potential PET-MAD, 2 runs (175 to 177 atoms): 1,401 to 7,469 s each on 16 vCPUs (AMD EPYC).", "force constants on the learned potential PET-MAD, from which DFT's optimiser starts, 22 runs (175 to 176 atoms): 50 to 171 s each on 8 vCPUs (AMD EPYC, Intel Xeon).", "r²SCAN relaxations of forms, paths and saddles in the DFT code, 23 runs (175 to 176 atoms): 25 to 134 s each on one H100.", "r²SCAN single point, with a search for lower electronic states, in the DFT code, 26 runs (95 to 176 atoms): 24 to 68 s each on one H100.", "PBEsol stresses of the perfect crystal, for its lattice, in the DFT code (2 atoms): 13 s on 16 vCPUs (AMD EPYC).", "PBEsol single point, with a search for lower electronic states, in the DFT code, 11 runs (95 to 176 atoms): 18 to 34 s each on one H100.", "RPBE stresses of the perfect crystal, for its lattice, in the DFT code (2 atoms): 13 s on 16 vCPUs (AMD EPYC).", "RPBE single point, with a search for lower electronic states, in the DFT code, 12 runs (95 to 176 atoms): 17 to 41 s each on one H100.", "r²SCAN single point, with a search for lower electronic states, in the DFT code (176 atoms): 61 s on one H200.", "PBEsol single point, with a search for lower electronic states, in the DFT code (176 atoms): 31 s on one H200.", "r²SCAN relaxations of forms, paths and saddles in the DFT code, 12 runs (95 to 96 atoms): 526 to 2,157 s each on 8 vCPUs (AMD EPYC 9755).", "r²SCAN relaxations of forms, paths and saddles in the DFT code, in which at least one calculation stopped for want of memory: 2,086 s on 8 vCPUs (AMD EPYC 9755).", "r²SCAN relaxations of forms, paths and saddles in the DFT code (95 atoms): 1,070 s on 16 vCPUs (AMD EPYC 9755).", "r²SCAN single point, with a search for lower electronic states, in the DFT code (96 atoms): 676 s on 8 vCPUs (AMD EPYC).", "PBEsol single point, with a search for lower electronic states, in the DFT code (96 atoms): 238 s on 8 vCPUs (AMD EPYC).", "RPBE single point, with a search for lower electronic states, in the DFT code (96 atoms): 251 s on 8 vCPUs (AMD EPYC)."]}